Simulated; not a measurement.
{"formula": "Zn4OF6", "space_group": "P6_3mc", "property": "relaxed structure and formation energy", "method": {"name": "r²SCAN", "program": "dft", "known_error": "On oxides and halides in our tests, it missed measured formation enthalpies by 0.07 eV per atom and volumes by 1% on average. Its competing phases and elements may have used any of our builds. Put on one zero, their energies agreed within 0.13 meV per atom in nine of ten, but about one magnetic run in fifty ended in another state."}, "notes": ["A learned potential took the relaxation's first steps, and DFT finished it. No distortion of lower symmetry was looked for, except any that an order of spins or orbitals brings, so the crystal may be unstable against one.", "The hull is built from a list of measured and predicted phases of these elements, in the same method. Most of those were relaxed by a learned potential and then loosely by DFT, which in a few left the potential's cell as it was.", "A label such as Zn1 counts that element's sites, in the structure's order.", "The formation energy is relative to hcp Zn, O₂ molecules and F₂ molecules.", "The gap of a halide in r²SCAN is typically 25 to 35% too narrow, by our tests."], "values": {"formation_energy_eV_per_atom": -2.323, "energy_above_hull_meV_per_atom": 94, "cohesive_energy_eV_per_atom": 3.6, "band_gap_eV": 3.0, "gap_is_direct": true, "least_direct_gap_eV": 3.0, "density_g_per_cm3": 5.72, "volume_Å3_per_atom": 10.34, "magnetic_order": "none", "dimensions_of_bonding": 3, "is_polar": true, "nearest_neighbours_Å": {"Zn–O": 1.86, "Zn–F": 1.98}, "neighbours": {"Zn1": "1 O at 1.86 Å and 6 F (3 at 1.98 and 3 at 2.56 Å) [3 more F at 2.90 Å]", "Zn2": "1 O at 1.95 Å and 7 F (5 at 2.07 to 2.26 and 2 at 2.54 Å)", "O": "4 Zn (1 at 1.86 and 3 at 1.95 Å)", "F1": "4 Zn (2 at 2.07, 1 at 2.18 and 1 at 2.56 Å)", "F2": "5 Zn (1 at 1.98, 2 at 2.26 and 2 at 2.54 Å)"}, "shortest_distances_of_other_pairs_Å": {"Zn–Zn": 3.12}, "lowest_mixture_of_other_formulas": [{"formula": "ZnF2", "space_group": "P4_2/mnm", "share_of_atoms": 0.818, "formation_energy_eV_per_atom": -2.591, "structure_is_from": "the Materials Project"}, {"formula": "ZnO", "space_group": "P6_3mc", "share_of_atoms": 0.182, "formation_energy_eV_per_atom": -1.636, "structure_is_from": "the Materials Project"}], "energy_above_that_mixture_meV_per_atom": 94}, "structure": {"cell": {"a": 7.05, "c": 5.285}, "sites": [["Zn", "2b", "1/3", "2/3", 0], ["Zn", "6c", 0.1838, 0.8162, 0.479], ["O", "2b", "1/3", "2/3", 0.3518], ["F", "6c", 0.1269, 0.8731, 0.0888], ["F", "6c", 0.4586, 0.5414, 0.7628]], "relaxed_in": "r²SCAN", "before_relaxation": {"source": "a guess, made by putting other elements into another crystal's structure, and relaxing or resizing it with learned potentials", "space_group": "P6_3mc", "cell": {"a": 7.099, "c": 5.194}, "sites": [["Zn", "2b", "1/3", "2/3", 0], ["Zn", "6c", 0.1838, 0.8162, 0.4827], ["O", "2b", "1/3", "2/3", 0.3561], ["F", "6c", 0.1263, 0.8737, 0.0926], ["F", "6c", 0.459, 0.541, 0.7648]]}}, "notes_on_the_results": {"notes": ["Through its 1 O and 6 F, Zn1 shares edges with 12 Zn. Through its 1 O and 7 F, Zn2 shares faces with 2 Zn, edges with 8 Zn, and corners with 6 Zn.", "Another structure of this formula, one built by analogy with a form of Cd₄OF₆, in space group P4_2/nmc, lies 53 meV per atom below the crystal. That structure has a formation energy of −2.377 eV per atom and 10.9 Å³ per atom, and is listed with 22 atoms in its primitive cell. On its own mesh of k-points, that structure's gap is 3.6 eV in r²SCAN.", "The relaxed crystal is itself among the listed phases, one built by analogy with a form of Hg₄OF₆.", "No moments survive from a start with parallel spins.", "The band gap is direct, at Γ."]}, "run_times": {"relaxation_and_ground_state": ["The learned potential PET-MAD, first guess at the structure, which DFT may not use (22 atoms): 11 s on 4 vCPUs (Intel Xeon).", "r²SCAN single point, 2 runs (22 atoms): 20 s (80 k-points, spin-polarised) and 21 s (189 k-points) on 4 vCPUs (AMD EPYC).", "r²SCAN relaxation (22 atoms, 80 k-points, 5 steps): 10 s on 16 vCPUs (AMD EPYC).", "r²SCAN single point with band energies, 2 runs (22 atoms, 80 k-points): 13 s (bands at 3 k-points) and 23 s (bands at 35 k-points) on 4 vCPUs (AMD EPYC).", "Together these used 8.5 vCPU-minutes."]}}